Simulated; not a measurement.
{"formula": "LiMgAlH6", "space_group": "P321", "property": "piezoelectric response", "method": {"name": "r²SCAN, from the Berry phases and stresses of strained cells, the Born charges and the vibrations at Γ, at 0 K", "program": "dft", "known_error": "In our tests of r²SCAN on three crystals like wurtzite, d₃₃ was 2 to 20% from the measured one, and a soft crystal's coefficients, or those whose electrons' and atoms' parts largely cancel, can be much further off."}, "notes": ["The H nuclei's zero-point motion is left out, and can change the response greatly where a hydrogen bond is short or a group of atoms turns easily.", "The coefficients are the independent ones of one domain, in Voigt's notation, with x along a and y in the plane of a and b. e is for a held strain, and d for a free crystal. Both change sign in the inverted crystal.", "The remaining notes are on the crystal's structure and ground state.", "The gap in r²SCAN is typically 20 to 30% too narrow, by our tests."], "values": {"largest_longitudinal_e_C_per_m2": 0.02, "largest_longitudinal_d_pC_per_N": 0.2, "largest_shear_d_pC_per_N": 2.9, "size_of_hydrostatic_d_pC_per_N": 0.0, "largest_longitudinal_g_mV_m_per_N": 1.8, "largest_thickness_coupling_k2_percent": 0.0, "largest_shear_thickness_coupling_k2_percent": 0.1, "largest_clamped_film_e31f_C_per_m2": 0.11, "largest_harvesting_figure_GPa": 0.15, "e_C_per_m2": {"e11": -0.02, "e14": -0.1}, "d_pC_per_N": {"d11": -0.2, "d14": -2.9}, "elastic_constants_GPa": {"C11": 99.4, "C12": 23.0, "C13": 25.6, "C33": 82.4, "C44": 34.4, "C14": 2.2}}, "structure": {"cell": {"a": 7.949, "c": 4.348}, "sites": [["Li", "3e", 0.2955, 0, 0], ["Mg", "3f", 0.6374, 0, 0.5], ["Al", "1b", 0, 0, 0.5], ["Al", "2d", "1/3", "2/3", 0.0034], ["H", "6g", 0.0941, 0.8852, 0.2812], ["H", "6g", 0.127, 0.5461, 0.2294], ["H", "6g", 0.2222, 0.7625, 0.7789]], "relaxed_in": "r²SCAN", "starting_structure": "a calculated one from the Materials Project"}, "ground_state": {"method": "r²SCAN", "program": "dft", "energy_above_hull_meV_per_atom": 0, "magnetic_order": "none"}, "notes_on_the_results": {"notes": ["The longitudinal e is largest in size along a, at −0.02 C/m². Of that, −0.02 comes from the electrons with the atoms held, and 0.00 from the atoms' shifts.", "A plate's most nearly longitudinal thickness vibration has a coupling k² of under 0.1%, however the plate is cut. A shear thickness vibration's k² is up to 0.1%, with the normal along (x, y, z) = (0.00, 0.76, 0.65). Its motion is along (x, y, z) = (1.00, 0.00, 0.00), with an e of 0.06 C/m² in size and a stiffness at zero field of 38.7 GPa. The static permittivity along that normal is 9.5.", "In a film that its substrate holds in the plane, the transverse coefficient e₃₁,f, which is the charge on its faces for a stretch in the plane, is up to 0.11 C/m² in size, with the film's normal along a. With that normal, e₃₁,f is +0.11 C/m² for a stretch along (x, y, z) = (0.00, 0.74, −0.68), against −0.09 for one across that. Of the +0.11, +0.06 comes from the electrons with the atoms held, and +0.05 from the atoms' shifts, to which the vibration at 736 cm⁻¹ (95% H, by kinetic energy) gives +0.18. The harvesting figure e₃₁,f²/ε is up to 0.15 GPa, with the normal along a, where the film's relative permittivity is 9.6.", "In size, the largest longitudinal d is 0.2 pC/N, along a. The largest voltage coefficient g of a plate with electrodes on its faces, which is d over the free crystal's permittivity, both along its normal, is 1.8 mV m/N, along a. The largest shear coefficient of any cut is 2.9 pC/N in size, with the field along a, and the shear in the plane normal to the field. The crystal isn't polar, so an equal pressure on all sides gives no polarisation."]}, "run_times": {"this_property": ["r²SCAN DFPT Γ-point phonons, permittivity and Born charges with their ground state (27 atoms, 36 k-points, further k-points of its own for the field's response): 27 s on 16 vCPUs (AMD EPYC).", "r²SCAN single point with Berry-phase polarisation (27 atoms, 96 k-points): 12 s on 4 vCPUs (AMD EPYC).", "r²SCAN single point with Berry-phase polarisation, 4 runs (27 atoms, 96 k-points): 6 to 9 s each on 16 vCPUs (AMD EPYC), summing to 30 s.", "Together these used 16 vCPU-minutes."]}}